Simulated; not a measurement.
{"formula": "Cs2NaAu2", "space_group": "C2/c", "property": "Bader charges", "method": {"name": "r²SCAN, with Bader's analysis of the density", "program": "our DFT code", "known_error": "In our tests on over 100 crystals, our DFT code's and VASP's mean charges of an element differed by 0.01 e in the median, and by about 0.3 e at most, in perchlorates, where our DFT code's match a calculation with all the electrons."}, "notes": ["A Bader charge is not an oxidation state: in a salt it's usually smaller, and in an alloy it also counts how the atoms share the space.", "Our own script averages the atoms' charges, and gives any maximum of the density on a bond between two like atoms of a non-metal or metalloid to those atoms.", "Electrons between the atoms, as in an electride, count as an atom's unless the density has a maximum there.", "The values leave out spin–orbit coupling."], "values": {"mean_charges_e": {"Cs": 0.66, "Na": 0.73, "Au": -1.02}, "mean_basin_volumes_Å3": {"Cs": 42.5, "Na": 14.0, "Au": 46.3}}, "structure": {"cell": {"a": 12.431, "b": 7.208, "c": 8.739, "beta": 101.81}, "sites": [["Cs", "8f", 0.1466, 0.141, 0.1345], ["Na", "4e", 0, 0.565, 0.25], ["Au", "8f", 0.1477, 0.3417, 0.5121]], "relaxed_in": "r²SCAN", "starting_structure": "a calculated one from the Alexandria database"}, "ground_state": {"method": "r²SCAN", "program": "our DFT code", "energy_above_hull_meV_per_atom": 30, "magnetic_order": "none"}, "run_times": {"this_property": ["Our DFT code, r²SCAN single point with Bader charges (10 atoms, 245 k-points): 23 s on 16 vCPUs (Intel Xeon)."]}}